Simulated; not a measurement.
{"formula": "Ca3MoO6", "space_group": "P2_1/c", "property": "lattice thermal conductivity", "of": {"temperature_K": 300}, "method": {"name": "the phonons' Boltzmann equation with three-phonon, four-phonon and isotope scattering, and wave-like tunnelling between branches, on forces from r²SCAN", "program": "The DFT code, phono3py 4.13 and FourPhonon 1.3, with our own scripts for the force constants", "known_error": "In our test of r²SCAN near 300 K on 7 crystals with such strongly damped phonons, it was typically a factor of 1.4 from the measured value, and mostly too low."}, "notes": ["The crystal is taken as perfectly ordered, and any mixing of its elements on one kind of site, as in a solid solution, would usually lower the conductivity, and greatly if their masses differ widely.", "The conductivity is a mean over directions, for the perfect lattice as it is at 0 K, whether or not that survives to this temperature.", "The force constants were fitted to the forces in 70 randomly displaced supercells, with Born charges found by perturbation theory with r²SCAN.", "The strongest bonds set the cubic forces' share, which says little of a loosely held atom.", "The carriers' medians are weighted by the heat that each mode carries, and that of the free path needn't be the product of the other two. These medians follow whichever modes still carry the heat, so more scattering can raise them.", "Branches are counted from the lowest at each wavevector.", "The phonons' mesh has 315 wavevectors, and a listed mode's share of the heat is that of all its equivalent wavevectors together. The modes nearest Γ also stand for the longer waves that the mesh misses, so their shares, and those of the lowest frequencies, depend on the mesh. The four-phonon rates are sampled at random, so the lifetime and share of a mode that is scattered mostly that way can be far off.", "Tunnelling between branches is in the conductivity, and is left out of the shares of the heat and of the medians.", "The grains' walls are taken to scatter every phonon. The values by axis within one grain have the bulk crystal's tunnelling.", "An element's sites are numbered in the order in which the structure lists them.", "Wavevectors q are in the reciprocal axes of the conventional cell.", "The remaining notes are on the crystal's structure and ground state.", "The gap in r²SCAN is typically 20 to 30% too narrow, by our tests."], "caution": "Some of these results are doubtful; see the notes after them.", "values": {"conductivity_W_per_m_K": 2.3, "conductivity_by_axis_W_per_m_K": {"a": 2.1, "b": 2.4, "c": 2.2}, "principal_conductivities_W_per_m_K": [2.1, 2.4, 2.4], "isotopically_pure_conductivity_W_per_m_K": 2.3, "conductivity_in_100_nm_grains_W_per_m_K": 2.0, "conductivity_by_axis_within_one_100_nm_grain_W_per_m_K": {"a": 1.9, "b": 2.0, "c": 2.0}, "frequency_below_which_heat_is_carried_in_100_nm_grains_cm-1": {"50%": 81, "90%": 317}, "percent_of_heat_by_the_lowest_three_branches_in_100_nm_grains": 57, "lattice_thermal_diffusivity_mm2_per_s": 0.89, "isochoric_heat_capacity_MJ_per_m3_K": 2.56, "heat_carriers": {"median_free_path_nm": 9.9, "median_speed_km_per_s": 3.3, "median_lifetime_ps": 3.0, "percent_of_heat_capacity_that_carries_half_the_heat": 0.56}, "frequency_below_which_heat_is_carried_cm-1": {"50%": 66, "90%": 293}, "percent_of_heat_by_frequency_cm-1": {"0 to 50": 23, "50 to 100": 43, "100 to 150": 10, "150 to 200": 6, "200 to 250": 5, "250 to 300": 4, "300 to 350": 3, "350 to 400": 2, "over 400": 5}, "percent_of_heat_by_branch": {"1": 21, "2": 22, "3": 22, "4": 2, "5": 2, "6": 2, "7 to 60": 31}, "modes_that_carry_the_most_heat": [{"branch": 3, "at": "q = (0, 0, 1/5)", "equivalent_wavevectors": 2, "frequency_cm-1": 61, "speed_km_per_s": 6.9, "lifetime_ps": 7.6, "percent_of_heat": 4.2}, {"branch": 3, "at": "q = (0, 1/7, 0)", "equivalent_wavevectors": 2, "frequency_cm-1": 63, "speed_km_per_s": 7.3, "lifetime_ps": 5.8, "percent_of_heat": 4.0}, {"branch": 1, "at": "q = (0, 1/7, 0)", "equivalent_wavevectors": 2, "frequency_cm-1": 31, "speed_km_per_s": 3.6, "lifetime_ps": 21, "percent_of_heat": 3.5}, {"branch": 3, "at": "q = (1/9, 0, −1/5)", "equivalent_wavevectors": 2, "frequency_cm-1": 53, "speed_km_per_s": 6.8, "lifetime_ps": 7.0, "percent_of_heat": 3.5}, {"branch": 3, "at": "q = (1/9, 0, 0)", "equivalent_wavevectors": 2, "frequency_cm-1": 59, "speed_km_per_s": 6.9, "lifetime_ps": 5.8, "percent_of_heat": 3.2}, {"branch": 3, "at": "q = (0, 1/7, 1/5)", "equivalent_wavevectors": 4, "frequency_cm-1": 84, "speed_km_per_s": 6.2, "lifetime_ps": 3.0, "percent_of_heat": 2.4}, {"branch": 2, "at": "q = (1/9, 1/7, 0)", "equivalent_wavevectors": 4, "frequency_cm-1": 50, "speed_km_per_s": 4.0, "lifetime_ps": 6.4, "percent_of_heat": 2.1}, {"branch": 1, "at": "q = (1/9, 1/7, 0)", "equivalent_wavevectors": 4, "frequency_cm-1": 46, "speed_km_per_s": 3.8, "lifetime_ps": 7.0, "percent_of_heat": 2.1}], "heat_capacity_weighted_anharmonic_linewidth_percent_of_frequency": 4.9, "cubic_forces_at_classical_thermal_displacements_percent_of_harmonic": 16, "four_phonon_percent_of_heat_carrying_phonons_scattering": 21, "tunnelling_percent_of_conductivity": 32}, "structure": {"cell": {"a": 5.513, "b": 5.811, "c": 9.677, "beta": 124.51}, "sites": [["Ca", "2a", 0, 0, 0], ["Ca", "4e", 0.2262, 0.0601, 0.7433], ["Mo", "2d", 0.5, 0, 0.5], ["O", "4e", 0.1657, 0.1753, 0.4492], ["O", "4e", 0.2607, 0.725, 0.4279], ["O", "4e", 0.3914, 0.054, 0.2753]], "relaxed_in": "r²SCAN", "starting_structure": "a calculated one from the Alexandria database"}, "ground_state": {"method": "r²SCAN", "program": "dft", "energy_above_hull_meV_per_atom": 8, "magnetic_order": "none"}, "notes_on_the_results": {"notes": ["The direction of the lowest principal value lies 15° from a.", "The conductivity would be 24% higher without four-phonon scattering, and unchanged in the relaxation-time approximation.", "Our own correction for the longest sound waves, which phono3py's mesh samples poorly, gives 12% of the conductivity.", "Tunnelling isn't calculated again for the mean values without four-phonon scattering, with one isotope of each element and in grains, but is held at 0.72 W/(m K).", "By the fitted force constants, the lowest optical mode at Γ is 86 cm⁻¹, with 43% of its kinetic energy on O (28% on O1 and 11% on O2), 37% on Mo and 21% on Ca (19% on Ca2); and the lowest mode of the waves that double the cell, at q = (1/2, 0, 0), is 52 cm⁻¹, with 52% of its kinetic energy on O (20% on O1 and 19% on O3) and 48% on Ca (28% on Ca2 and 21% on Ca1).", "At 300 K its phonons are strongly damped. Heat then also shifts their frequencies, which is left out, and can change the value by a third or more.", "A separate calculation of its harmonic spectrum, by frozen waves, found no imaginary mode at its own wavevectors.", "The remaining notes are on the crystal's structure and ground state.", "The crystal lies 8 meV per atom above another structure of this formula, one from Alexandria in space group R-3."]}, "run_times": {"this_property": ["Drawing of randomly displaced supercells: 2 s on 4 vCPUs (Intel Xeon).", "r²SCAN single point, 74 runs: from 8 s (60 atoms, 6 k-points) to 26 s (100 atoms, 6 k-points) on 16 vCPUs (AMD EPYC), summing to 19 min.", "r²SCAN DFPT permittivity and Born charges with their ground state (20 atoms, 36 k-points, further k-points of its own for the field's response): 25 s on 16 vCPUs (AMD EPYC).", "phono3py and FourPhonon, phonon Boltzmann transport with three-phonon scattering and randomly sampled four-phonon processes, after a fit of force constants to given forces (20 atoms, 315 three-phonon q-points): 5.5 min on 16 vCPUs (Intel Xeon).", "Together these used 6.7 vCPU-hours."]}}